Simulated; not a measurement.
{"formula": "La8InAl2", "space_group": "Immm", "property": "electric field gradients and quadrupole couplings", "method": {"name": "r²SCAN", "program": "dft", "known_error": "In our tests on 74 crystals, 83 quadrupole couplings of various elements lay typically 10% from the measured ones, and within 25% four times in five, though small ones can be far off."}, "notes": ["The gradients are for atoms at rest. Vzz is the tensor's principal value of largest size. A coupling is the size of eQVzz/h, for the isotope's tabulated quadrupole moment Q (Stone, IAEA, INDC(NDS)-0833, 2021). A site's number counts its element's sites in the structure's order.", "Spin–orbit coupling is left out, which can move the gradients at and beside In. In our tests it moved some heavy elements' by next to nothing, and Bi's in Bi₂Se₃ by over half.", "At La1, La2, La3 and In, a coarser mesh of k-points may change the gradient by up to a quarter, or by 0.04 × 10²¹ V/m² where it is small."], "caution": "Some of these results are doubtful; see the notes after them.", "structure": {"cell": {"a": 5.11, "b": 8.814, "c": 15.639}, "sites": [["La", "4g", 0, 0.3319, 0], ["La", "4i", 0, 0, 0.1513], ["La", "8l", 0, 0.2238, 0.3451], ["In", "2b", 0, 0.5, 0.5], ["Al", "4j", 0.5, 0, 0.3053]], "relaxed_in": "r²SCAN", "starting_structure": "a calculated one from the Alexandria database"}, "values": {"sites": {"La1": {"Vzz_1e21_V_per_m2": -6.83, "asymmetry": 0.4, "isotope": "139La", "quadrupole_coupling_size_MHz": 34.0, "highest_NQR_line_MHz": 7.17}, "La2": {"Vzz_1e21_V_per_m2": 16.8, "asymmetry": 0.39, "isotope": "139La", "quadrupole_coupling_size_MHz": 83.5, "highest_NQR_line_MHz": 17.6}, "La3": {"Vzz_1e21_V_per_m2": -4.67, "asymmetry": 0.91, "isotope": "139La", "quadrupole_coupling_size_MHz": 23.3, "highest_NQR_line_MHz": 4.54}, "In": {"Vzz_1e21_V_per_m2": -5.63, "asymmetry": 0.44, "isotope": "115In", "quadrupole_coupling_size_MHz": 105, "highest_NQR_line_MHz": 17.2}, "Al": {"Vzz_1e21_V_per_m2": 1.26, "asymmetry": 0.41, "Vzz_axis": "along b", "isotope": "27Al", "quadrupole_coupling_size_MHz": 4.48, "highest_NQR_line_MHz": 1.3}}}, "ground_state": {"method": "r²SCAN", "program": "dft", "energy_above_hull_meV_per_atom": 68, "magnetic_order": "none"}, "notes_on_the_results": {"notes": ["By Löwdin's projections, Al's p orbital along the axis of Vzz holds 0.72 electrons, and the two across it 0.78 each on average. These counts move charge from anions to cations, so they compare only between sites with like neighbours, and to about 0.03 electron. In our tests an imbalance of under 0.2 electron followed the gradient poorly.", "Where the asymmetry is near 1, Vzz's sign and axis say little."]}, "run_times": {"this_property": ["r²SCAN single point with electric field gradients (11 atoms, 540 k-points): 15 s on 16 vCPUs (AMD EPYC).", "r²SCAN single point with electric field gradients (11 atoms, 240 k-points): 29 s on 4 vCPUs (AMD EPYC).", "r²SCAN single point (11 atoms, 240 k-points): 37 s on 4 vCPUs (AMD EPYC).", "Together these used 8.4 vCPU-minutes."]}}